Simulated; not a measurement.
{"formula": "Ti2MnGa", "space_group": "P4/mmm", "property": "surface energy and work function", "of": {"face": "(1 0 0)", "terminations": ["2 Ti, with MnGa at 1.53 Å beneath it as cut", "MnGa, with 2 Ti at 1.53 Å beneath it as cut"]}, "method": {"name": "r²SCAN on a slab", "program": "dft", "known_error": "In our r²SCAN tests, work functions were 0.2 eV too low on average and up to 0.7 (37 faces of 16 crystals), and five elements' mean surface energies within 21% of measurement; compounds' are untested."}, "notes": ["The slab has no spin, so any moment that Mn would take up at the face is left out.", "The surface stress is rough: in our test on one face of a metal, it went from 0.8 to 1.9 N/m with the mesh and the thickness.", "The slab's two sides differ, so its energy and stress are their means, and any pair of numbers is in the order of the terminations.", "The slab is bare and stoichiometric. A learned potential (PET-OMat) chose its cut and starting positions, from which r²SCAN relaxed it, with its middle held. A reconstruction may have been missed, and no other thickness was tried."], "values": {"mean_surface_energy_J_per_m2": 2.62, "work_function_eV": [4.07, 3.9], "mean_tensile_surface_stress_averaged_over_directions_N_per_m": 1.7, "outer_atoms_move_out_from_slab_middle_A": [{"Ti": -0.07}, {"Mn": -0.28, "Ga": -0.01}]}, "structure": {"cell": {"a": 3.064, "c": 6.057}, "sites": [["Ti", "2g", 0, 0, 0.2301], ["Mn", "1c", 0.5, 0.5, 0], ["Ga", "1d", 0.5, 0.5, 0.5]], "relaxed_in": "r²SCAN", "starting_structure": "a calculated one from the Open Quantum Materials Database", "slab": {"atoms": 20, "thickness_A": 15.3, "surface_cell": {"a": 3.06, "b": 6.06, "gamma": 90.0}}}, "ground_state": {"method": "r²SCAN", "program": "dft", "energy_above_hull_meV_per_atom": 0, "magnetic_order": "none"}, "notes_on_the_results": {"notes": ["The cut breaks 21.6 Ti–Ga (2.71 Å), 21.6 Ti–Mn (2.58 Å), 10.8 Ti–Ti (3.06 Å), 5.4 Ga–Ga (3.06 Å) and 5.4 Mn–Mn (3.06 Å) bonds per nm², for the two new faces together.", "Another cut of this face gives 2.58 J/m²."]}, "run_times": {"this_property": ["The learned potential PET-OMat, first guess at the structure, which DFT may not use (4 atoms): 9 s on 4 vCPUs (Intel Xeon).", "The learned potential PET-OMat, screening and relaxations of candidate slabs, 3 runs (at most 112 atoms): from 30 s (1 face) to 2.3 min (14 faces) on 16 vCPUs (AMD EPYC), summing to 3.4 min.", "r²SCAN relaxation in a fixed cell, 5 runs (cell with vacuum): from 13 s (12 atoms, 144 k-points, 4 steps) to 79 s (48 atoms, 36 k-points, 6 steps) on 16 vCPUs (AMD EPYC), summing to 3.9 min.", "r²SCAN single point, 6 runs: from 11 s (4 atoms, 3,564 k-points) to 46 s (8 atoms, 1,728 k-points) on 4 vCPUs (AMD EPYC), summing to 3.0 min.", "r²SCAN single point, 4 runs (cell with vacuum): from 36 s (20 atoms, 162 k-points) to 87 s (48 atoms, 72 k-points) on 16 vCPUs (AMD EPYC), summing to 3.5 min.", "Together these used 3.1 vCPU-hours.", "These runs were for 5 cuts of its faces together."]}}